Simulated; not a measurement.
{"formula": "Ta4BS5", "space_group": "C2/m", "property": "electric field gradients and quadrupole couplings", "method": {"name": "r²SCAN", "program": "dft", "known_error": "In our tests on 74 crystals, 83 quadrupole couplings of various elements lay typically 10% from the measured ones, and within 25% four times in five, though small ones can be far off."}, "notes": ["The gradients are for atoms at rest. Vzz is the tensor's principal value of largest size. A coupling is the size of eQVzz/h, for the isotope's tabulated quadrupole moment Q (Stone, IAEA, INDC(NDS)-0833, 2021). A site's number counts its element's sites in the structure's order.", "Spin–orbit coupling is left out, which can move the gradients at and beside Ta. In our tests it moved some heavy elements' by next to nothing, and Bi's in Bi₂Se₃ by over half."], "caution": "Some of these results are doubtful; see the notes after them.", "values": {"sites": {"Ta1": {"Vzz_1e21_V_per_m2": -7.15, "asymmetry": 0.59, "isotope": "181Ta", "quadrupole_coupling_size_MHz": 548, "highest_NQR_line_MHz": 113}, "Ta2": {"Vzz_1e21_V_per_m2": -3.6, "asymmetry": 0.98, "isotope": "181Ta", "quadrupole_coupling_size_MHz": 276, "highest_NQR_line_MHz": 53.0}, "B": {"Vzz_1e21_V_per_m2": -0.38, "asymmetry": 0.39, "Vzz_axis": "towards a neighbouring Ta", "isotope": "11B", "quadrupole_coupling_size_MHz": 0.373, "highest_NQR_line_MHz": 0.191}, "S1": {"Vzz_1e21_V_per_m2": -10.5, "asymmetry": 0.25, "isotope": "33S", "quadrupole_coupling_size_MHz": 17.7, "highest_NQR_line_MHz": 8.92}, "S2": {"Vzz_1e21_V_per_m2": 3.0, "asymmetry": 0.22, "isotope": "33S", "quadrupole_coupling_size_MHz": 5.03, "highest_NQR_line_MHz": 2.54}, "S3": {"Vzz_1e21_V_per_m2": 1.63, "asymmetry": 0.65, "isotope": "33S", "quadrupole_coupling_size_MHz": 2.74, "highest_NQR_line_MHz": 1.47}}}, "structure": {"cell": {"a": 15.341, "b": 3.386, "c": 6.941, "beta": 103.11}, "sites": [["Ta", "4i", 0.1438, 0, 0.0763], ["Ta", "4i", 0.499, 0, 0.2156], ["B", "2a", 0, 0, 0], ["S", "2c", 0, 0, 0.5], ["S", "4i", 0.3289, 0, 0.1643], ["S", "4i", 0.3371, 0, 0.6639]], "relaxed_in": "r²SCAN", "starting_structure": "a calculated one from the Alexandria database"}, "ground_state": {"method": "r²SCAN", "program": "dft", "energy_above_hull_meV_per_atom": 18, "magnetic_order": "none"}, "notes_on_the_results": {"notes": ["By Löwdin's projections, B's p orbital along the axis of Vzz holds 0.97 electrons, and the two across it 0.94 each on average. These counts move charge from anions to cations, so they compare only between sites with like neighbours, and to about 0.03 electron. In our tests an imbalance of under 0.2 electron followed the gradient poorly.", "At Ta1, Ta2, S1, S2 and S3, a coarser mesh of k-points may change the gradient by up to a quarter, or by 0.04 × 10²¹ V/m² where it is small.", "Where the asymmetry is near 1, Vzz's sign and axis say little."]}, "run_times": {"this_property": ["r²SCAN single point with electric field gradients, 2 runs (10 atoms): 17 s (1,125 k-points) and 25 s (2,304 k-points) on 16 vCPUs (AMD EPYC).", "r²SCAN single point (10 atoms, 525 k-points): 12 s on 16 vCPUs (AMD EPYC).", "Together these used 14 vCPU-minutes."]}}